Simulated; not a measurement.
{"material": "amorphous SiO₂/largely crystalline HfO₂ with an oxide layer of 75% Hg and 25% Ta", "family": "dipole layers between amorphous silica and largely crystalline hafnia", "design": {"dopant": "Hg", "codopant": "Ta", "share": 25}, "added_cations_1e14_per_cm2": {"Hg": 5.44, "Ta": 1.81}, "method": "Learned potentials made this structure. NEP89 quenched the two films, and PET-MAD relaxed them, and then, with every mass set to 25 u, melted the middle of the stack at 5000 K, held it at 3200 K for 4.5 ps, cooled it to 1400 K in 9 ps and then to 100 K, and relaxed it. r²SCAN at 500 eV (PAW, Γ point, dipole correction) then relaxed it for up to 12 steps, towards 0.12 eV/Å. Atoms tagged 0 stayed where the potentials put them, and those tagged 2 moved as one body. The undoped stacks' and crystalline oxides' values were calculated beforehand in the DFT code, with the same PAW files. A threshold shift is the vacuum step of a blank, which is the same stack with a layer of HfO₂, less this stack's.", "check_against_measurements": "This method missed its check: for six elements, differences between mean shifts were 0.32 V off, where 0.25 was allowed and predicting no change gives 0.44. That supports a large change's direction, and not its size. The other quantities are unchecked. No measured shift was compared for Hg.", "limits": "There is no silicon channel, gate metal or fixed charge, and the layer was put at the interface by hand. The potentials have no explicit long-range electrostatics. PET-MAD's energies favour large dipoles more than r²SCAN's do, so it probably exaggerates differences between layers. The slab's free faces can set its gap. The melt's height is fixed by an assumed volume for each oxide, which the added thickness mostly repeats.", "note": "This is one small glass. Its step scatters from glass to glass by 0.6 to 1.2 V, depending on the layer, so only the mean of many is a prediction. A state's shares are as the DFT code divides it among the atoms, and another division would give other shares.", "zero_of_the_shifts": "The blank only adds HfO₂ to HfO₂, which should shift nothing, yet its vacuum step lies 0.26 ± 0.05 V from that of the stack with no layer, for an unknown cause. So the zero of these shifts is unsure by about that much, and those from the blank were mostly more negative than the measured ones.", "r2SCAN": {"vacuum_step_hafnia_less_silica_eV": -1.297, "slab_gap_eV": 2.903, "highest_filled_state_shares": {"Si": 0.02, "O": 0.79, "Hf": 0.01, "Hg": 0.17, "Ta": 0.0}, "lowest_empty_state_shares": {"Si": 0.01, "O": 0.49, "Hf": 0.05, "Hg": 0.39, "Ta": 0.05}, "threshold_shift_V": -0.243, "largest_force_left_eV_per_angstrom": 0.082, "dopants": {"Hg": {"effective_coordination_number": 2.38, "oxygen_bond_angstrom": 2.07, "share_of_its_oxygens_on_Si": 0.42, "share_of_its_oxygens_on_Hf": 0.58}, "Ta": {"effective_coordination_number": 5.48, "oxygen_bond_angstrom": 1.971, "share_of_its_oxygens_on_Si": 0.2, "share_of_its_oxygens_on_Hf": 0.8}}, "Si_O_Si_bridges": 43, "oxygens_on_one_Si": 10, "O_O_bonds": 0}, "structure_from_the_learned_potentials": {"cell_angstrom": [10.5, 10.5, 30.0], "elements": "Si O Si O O O O Si Si Si O Si Si O O O O O Si O O O Si Si O O Si O O Si Si O Si O O O O O Si O O Si O O O O O Si Si O O O O Si Si O O O O O O Si Si O O O O Si O Si O O O Hf Hf O Hf Hf O Hf Hf O O O O O O O O O Hf Hf Hf O O O O O O O Hf Hf Hf Hf O O O O Hf O O O Hf O O Hf O O O O O Hf O O O O O Hf O O O O Hf O Hf Hf Hf Hf O O O O O Hf O Hg Hg O Hg O O Ta O Hg O O O Ta O Hg Hg O O", "tags": "1111100100001101100111010101011000010011100001010010110000011100101110112221112112112111112221111212111212121111121222121121221211121111121112211111111111111111111", "positions_angstrom": [[6.462, 6.801, 10.116], [9.618, 7.317, 11.349], [1.983, 4.352, 11.026], [3.963, 1.252, 12.907], [7.3, 0.263, 10.371], [4.228, 0.771, 6.428], [3.615, 0.023, 8.783], [10.119, 6.019, 10.515], [8.544, 1.323, 6.544], [1.654, 8.799, 7.049], [7.317, 7.693, 6.526], [6.32, 3.353, 6.581], [7.707, 4.384, 11.328], [7.106, 3.172, 10.443], [10.498, 6.438, 8.97], [6.755, 5.725, 11.308], [9.015, 4.859, 10.487], [3.289, 8.769, 6.88], [4.272, 9.977, 7.398], [6.93, 8.239, 10.592], [3.153, 9.406, 13.163], [9.654, 7.667, 14.011], [1.027, 1.058, 6.26], [5.754, 3.091, 9.585], [3.034, 5.487, 8.446], [4.638, 2.337, 10.521], [7.544, 6.204, 7.168], [3.276, 5.343, 11.0], [8.376, 9.32, 8.409], [4.062, 2.613, 12.041], [1.212, 4.9, 15.088], [3.107, 3.1, 7.555], [0.102, 6.146, 7.39], [7.594, 2.522, 5.996], [7.888, 10.376, 6.129], [0.123, 1.554, 12.436], [9.104, 5.886, 6.861], [1.35, 9.315, 8.59], [4.527, 10.281, 13.364], [9.825, 0.162, 10.246], [0.805, 5.373, 11.431], [2.081, 4.222, 8.09], [1.308, 1.248, 7.865], [0.946, 4.78, 7.082], [2.177, 1.953, 5.482], [0.368, 9.418, 12.297], [8.712, 1.345, 8.189], [7.005, 9.577, 11.458], [7.343, 9.203, 7.129], [6.665, 4.953, 6.588], [1.995, 7.21, 18.29], [1.139, 9.95, 6.002], [5.672, 9.863, 12.281], [4.071, 5.65, 9.641], [8.544, 0.18, 9.313], [5.803, 9.532, 7.52], [6.145, 2.661, 8.059], [0.892, 7.412, 6.74], [7.179, 6.339, 8.747], [8.031, 3.802, 12.788], [1.556, 3.743, 9.563], [0.402, 0.32, 11.417], [2.012, 0.276, 8.977], [4.918, 3.121, 5.744], [2.488, 3.143, 11.981], [10.025, 1.533, 5.9], [1.768, 0.576, 10.55], [9.592, 8.414, 12.539], [5.207, 4.574, 9.344], [3.613, 2.255, 6.255], [4.868, 7.029, 9.811], [8.255, 9.332, 12.482], [2.151, 9.803, 22.669], [9.157, 8.132, 23.8], [0.418, 5.695, 22.191], [7.946, 6.278, 16.369], [9.152, 2.814, 21.601], [9.212, 0.048, 16.589], [9.167, 4.706, 22.697], [3.788, 6.205, 17.949], [5.673, 8.058, 20.061], [7.408, 6.887, 23.928], [3.976, 7.92, 16.671], [7.463, 1.221, 21.414], [5.656, 1.74, 23.374], [0.411, 9.098, 20.505], [9.184, 9.924, 18.857], [5.658, 9.877, 18.843], [7.756, 1.19, 17.541], [0.132, 1.247, 17.56], [3.898, 0.404, 23.207], [7.4, 0.404, 23.218], [5.655, 8.14, 23.793], [3.948, 9.07, 20.471], [3.922, 3.784, 21.143], [8.042, 8.886, 16.087], [9.324, 7.219, 18.185], [3.91, 9.326, 24.51], [0.26, 3.702, 17.605], [9.158, 1.736, 23.39], [0.422, 0.495, 19.501], [1.921, 2.544, 17.393], [3.995, 0.488, 19.462], [3.918, 5.698, 22.19], [3.935, 6.513, 20.085], [2.157, 1.74, 23.372], [7.507, 6.516, 20.174], [2.146, 7.233, 21.993], [9.126, 2.881, 14.153], [3.804, 1.231, 21.359], [9.098, 1.996, 19.656], [2.113, 3.732, 15.758], [2.148, 2.812, 21.53], [5.668, 4.712, 22.687], [0.044, 8.94, 16.38], [0.397, 0.402, 23.217], [5.648, 7.232, 21.987], [3.908, 6.885, 23.93], [7.396, 3.794, 21.178], [0.403, 9.322, 24.518], [5.711, 1.818, 19.73], [7.365, 0.472, 19.466], [7.397, 9.325, 24.518], [9.319, 0.981, 14.89], [2.167, 4.71, 22.688], [0.408, 6.881, 23.937], [0.404, 3.809, 21.15], [7.423, 5.696, 22.189], [0.437, 6.449, 20.241], [4.646, 5.082, 16.524], [2.182, 10.018, 18.971], [5.657, 9.805, 22.658], [8.881, 3.021, 17.82], [6.996, 4.11, 18.04], [0.588, 5.581, 18.357], [9.207, 8.102, 20.064], [5.669, 2.796, 21.579], [2.154, 8.135, 23.798], [7.431, 9.074, 20.438], [2.185, 1.031, 15.873], [0.384, 1.258, 21.405], [9.161, 7.229, 21.992], [9.151, 9.799, 22.672], [2.167, 8.125, 20.087], [2.271, 5.743, 14.202], [5.332, 2.977, 17.526], [4.698, 4.404, 14.63], [2.456, 4.667, 18.295], [2.702, 7.576, 13.668], [0.118, 4.135, 14.19], [9.12, 4.837, 18.859], [7.609, 5.904, 18.215], [8.465, 3.36, 15.883], [1.398, 1.26, 14.035], [1.945, 2.052, 19.521], [5.858, 6.884, 18.336], [3.815, 1.629, 17.728], [9.461, 7.502, 15.918], [5.002, 3.682, 12.798], [2.936, 9.673, 16.323], [5.954, 8.593, 16.151], [0.396, 5.984, 16.156], [5.051, 10.252, 14.866]]}, "structure_after_r2SCAN": {"cell_angstrom": [10.5, 10.5, 30.0], "elements": "Si O Si O O O O Si Si Si O Si Si O O O O O Si O O O Si Si O O Si O O Si Si O Si O O O O O Si O O Si O O O O O Si Si O O O O Si Si O O O O O O Si Si O O O O Si O Si O O O Hf Hf O Hf Hf O Hf Hf O O O O O O O O O Hf Hf Hf O O O O O O O Hf Hf Hf Hf O O O O Hf O O O Hf O O Hf O O O O O Hf O O O O O Hf O O O O Hf O Hf Hf Hf Hf O O O O O Hf O Hg Hg O Hg O O Ta O Hg O O O Ta O Hg Hg O O", "tags": "1111100100001101100111010101011000010011100001010010110000011100101110112221112112112111112221111212111212121111121222121121221211121111121112211111111111111111111", "positions_angstrom": [[6.465, 6.827, 10.103], [9.658, 7.399, 11.266], [1.989, 4.393, 11.023], [4.136, 1.392, 12.91], [7.307, 0.29, 10.362], [4.228, 0.771, 6.428], [3.615, 0.023, 8.783], [10.121, 6.049, 10.505], [8.544, 1.323, 6.544], [1.654, 8.799, 7.049], [7.317, 7.693, 6.526], [6.32, 3.353, 6.581], [7.703, 4.432, 11.318], [7.108, 3.213, 10.438], [10.498, 6.438, 8.97], [6.752, 5.771, 11.312], [9.002, 4.908, 10.474], [3.289, 8.769, 6.88], [4.272, 9.977, 7.398], [6.962, 8.257, 10.558], [3.175, 9.612, 13.155], [9.809, 7.691, 13.885], [1.027, 1.058, 6.26], [5.765, 3.125, 9.568], [3.034, 5.487, 8.446], [4.635, 2.356, 10.457], [7.544, 6.204, 7.168], [3.267, 5.401, 10.978], [8.376, 9.32, 8.409], [4.128, 2.701, 11.981], [1.473, 4.99, 14.887], [3.107, 3.1, 7.555], [0.102, 6.146, 7.39], [7.594, 2.522, 5.996], [7.888, 10.376, 6.129], [0.168, 1.67, 12.366], [9.104, 5.886, 6.861], [1.35, 9.315, 8.59], [4.614, 10.39, 13.316], [9.834, 0.191, 10.23], [0.795, 5.394, 11.423], [2.081, 4.222, 8.09], [1.308, 1.248, 7.865], [0.946, 4.78, 7.082], [2.177, 1.953, 5.482], [0.399, 9.513, 12.268], [8.712, 1.345, 8.189], [7.026, 9.587, 11.429], [7.343, 9.203, 7.129], [6.665, 4.953, 6.588], [2.343, 7.336, 18.078], [1.139, 9.95, 6.002], [5.669, 9.858, 12.203], [4.076, 5.683, 9.626], [8.544, 0.18, 9.313], [5.803, 9.532, 7.52], [6.145, 2.661, 8.059], [0.892, 7.412, 6.74], [7.179, 6.339, 8.747], [8.08, 3.869, 12.77], [1.563, 3.758, 9.568], [0.416, 0.401, 11.384], [2.012, 0.276, 8.977], [4.918, 3.121, 5.744], [2.544, 3.19, 11.964], [10.025, 1.533, 5.9], [1.788, 0.621, 10.536], [9.648, 8.478, 12.462], [5.218, 4.61, 9.339], [3.613, 2.255, 6.255], [4.874, 7.063, 9.79], [8.275, 9.348, 12.458], [2.529, 9.966, 22.456], [9.535, 8.295, 23.586], [0.796, 5.858, 21.978], [8.235, 6.37, 16.191], [9.534, 2.98, 21.398], [9.529, 0.148, 16.434], [9.545, 4.869, 22.484], [4.144, 6.328, 17.748], [6.029, 8.214, 19.855], [7.786, 7.05, 23.714], [4.285, 8.014, 16.475], [7.83, 1.394, 21.21], [6.034, 1.903, 23.161], [0.77, 9.255, 20.303], [9.535, 10.054, 18.666], [6.018, 10.025, 18.64], [8.092, 1.326, 17.377], [0.471, 1.37, 17.358], [4.276, 0.568, 22.993], [7.778, 0.567, 23.005], [6.033, 8.304, 23.58], [4.301, 9.222, 20.257], [4.3, 3.946, 20.936], [8.334, 8.996, 15.981], [9.655, 7.348, 17.977], [4.288, 9.49, 24.296], [0.624, 3.819, 17.408], [9.536, 1.899, 23.177], [0.773, 0.644, 19.306], [2.276, 2.654, 17.169], [4.348, 0.641, 19.249], [4.296, 5.862, 21.977], [4.299, 6.661, 19.882], [2.535, 1.903, 23.159], [7.882, 6.664, 19.978], [2.524, 7.396, 21.78], [9.335, 2.962, 13.996], [4.169, 1.387, 21.146], [9.482, 2.122, 19.472], [2.446, 3.88, 15.552], [2.528, 2.97, 21.318], [6.046, 4.876, 22.474], [0.354, 9.056, 16.152], [0.775, 0.565, 23.004], [6.026, 7.395, 21.774], [4.286, 7.048, 23.717], [7.776, 3.956, 20.971], [0.781, 9.485, 24.305], [6.066, 1.968, 19.526], [7.714, 0.615, 19.283], [7.775, 9.488, 24.305], [9.514, 1.072, 14.742], [2.545, 4.873, 22.475], [0.786, 7.044, 23.723], [0.784, 3.975, 20.927], [7.801, 5.86, 21.976], [0.801, 6.614, 20.03], [5.031, 5.216, 16.342], [2.536, 10.155, 18.749], [6.035, 9.968, 22.444], [9.248, 3.154, 17.644], [7.337, 4.214, 17.91], [0.955, 5.697, 18.16], [9.566, 8.246, 19.852], [6.047, 2.957, 21.37], [2.532, 8.298, 23.585], [7.79, 9.222, 20.251], [2.491, 1.148, 15.675], [0.77, 1.422, 21.201], [9.539, 7.392, 21.778], [9.529, 9.962, 22.459], [2.519, 8.274, 19.867], [2.46, 5.841, 13.924], [5.729, 3.056, 17.265], [4.939, 4.532, 14.468], [2.81, 4.8, 18.092], [2.804, 7.726, 13.54], [0.362, 4.18, 14.051], [9.491, 4.975, 18.657], [7.939, 6.004, 18.033], [8.756, 3.474, 15.741], [1.538, 1.354, 13.921], [2.321, 2.183, 19.304], [6.215, 7.023, 18.154], [4.174, 1.748, 17.495], [9.746, 7.593, 15.792], [5.087, 3.824, 12.617], [3.178, 9.754, 16.179], [6.257, 8.696, 15.956], [0.706, 6.086, 15.967], [5.23, 10.33, 14.779]]}, "run_times": ["melt and quench of 2 cells with the learned potential PET-MAD, 64 runs (163 atoms): 2,090 to 4,747 s each on 4 vCPUs (AMD EPYC, Intel Xeon).", "r²SCAN relaxation, 121 runs (163 atoms): 178 to 1,068 s each on 16 vCPUs (AMD EPYC, Intel Xeon).", "HSE06 single point, 3 runs (163 atoms): 569 to 988 s each on 16 vCPUs (AMD EPYC, Intel Xeon)."]}